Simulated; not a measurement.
{"formula": "NaSr2BiO", "space_group": "P4/mmm", "property": "Bader charges", "method": {"name": "r²SCAN+rVV10, with Bader's analysis of the density", "program": "our DFT code", "known_error": "In our tests on over 100 crystals, our DFT code's and VASP's mean charges of an element differed by 0.01 e in the median, and by about 0.3 e at most, in perchlorates, where our DFT code's match a calculation with all the electrons."}, "notes": ["A Bader charge is not an oxidation state: in a salt it's usually smaller, and in an alloy it also counts how the atoms share the space.", "Our own script averages the atoms' charges, and gives any maximum of the density on a bond between two like atoms of a non-metal or metalloid to those atoms.", "The values leave out spin–orbit coupling.", "The remaining notes are on the crystal's structure and ground state.", "The ground state's two gaps alone don't show whether spin–orbit coupling has inverted the bands.", "Without spin–orbit coupling, the gap in r²SCAN+rVV10 of a compound of Pb, Bi or Po can be far wider than the real one, as it is in PbTe and Bi₂Te₃.", "With spin–orbit coupling a gap in r²SCAN+rVV10 is usually too narrow, unless the bands are inverted, so it needn't be nearer the real one than the gap without."], "structure": {"cell": {"a": 5.087, "c": 4.819}, "sites": [["Na", "1a", 0, 0, 0], ["Sr", "2e", 0, 0.5, 0.5], ["Bi", "1c", 0.5, 0.5, 0], ["O", "1b", 0, 0, 0.5]], "relaxed_in": "r²SCAN+rVV10", "starting_structure": "a calculated one from the Alexandria database"}, "values": {"mean_charges_e": {"Na": 0.82, "Sr": 1.4, "Bi": -2.05, "O": -1.57}, "mean_basin_volumes_Å3": {"Na": 9.7, "Sr": 19.7, "Bi": 56.8, "O": 18.7}}, "ground_state": {"method": "r²SCAN+rVV10", "program": "our DFT code", "energy_above_hull_meV_per_atom": 21, "magnetic_order": "none"}, "run_times": {"this_property": ["Our DFT code, r²SCAN+rVV10 single point with Bader charges (5 atoms, 288 k-points): 15 s on 4 vCPUs (Intel Xeon)."]}}